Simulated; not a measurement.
{"formula": "C15H14Cl2", "space_group": "P-1", "property": "spin–orbit splittings at the band edges", "method": {"name": "r²SCAN with spin–orbit coupling", "program": "dft", "known_error": "In our tests on 11 semiconductors with no atom heavier than tellurium, r²SCAN's split-off energies were typically 5% under the measured ones (in Carrier and Wei, arXiv:cond-mat/0403409), while its gaps are usually too narrow, and its spin splittings have had only one test against measurement (Sakano et al., arXiv:1205.3005)."}, "notes": ["The bands, and so the gap, were made self-consistent with spin–orbit coupling, with no atom moved.", "The crystal has an inversion, which with time reversal keeps every level twofold, so no band's spins are split.", "Coordinates of k are in the reciprocal axes of the conventional cell.", "The remaining notes are on the crystal's structure and ground state.", "In a crystal of molecules, the gap in r²SCAN+rVV10 was typically 35 to 45% narrower than by G₀W₀ in our tests."], "structure": {"cell": {"a": 5.96, "b": 10.107, "c": 11.05, "alpha": 101.49, "beta": 97.78, "gamma": 101.66}, "sites": [["C", "2i", 0.0049, 0.2393, 0.2556], ["C", "2i", 0.0093, 0.7737, 0.5045], ["C", "2i", 0.1003, 0.2745, 0.4001], ["C", "2i", 0.1053, 0.8046, 0.4207], ["C", "2i", 0.1168, 0.8453, 0.2086], ["C", "2i", 0.1661, 0.4299, 0.3932], ["C", "2i", 0.1887, 0.4776, 0.1105], ["C", "2i", 0.2306, 0.8468, 0.3292], ["C", "2i", 0.2438, 0.8946, 0.1238], ["C", "2i", 0.2423, 0.3468, 0.2789], ["C", "2i", 0.343, 0.2625, 0.3663], ["C", "2i", 0.3476, 0.4096, 0.1818], ["C", "2i", 0.4011, 0.0572, 0.7252], ["C", "2i", 0.4742, 0.8931, 0.3599], ["C", "2i", 0.4845, 0.9455, 0.1573], ["H", "2i", 0.0018, 0.1345, 0.2045], ["H", "2i", 0.0208, 0.4775, 0.3734], ["H", "2i", 0.0704, 0.1946, 0.8173], ["H", "2i", 0.0305, 0.3995, 0.0621], ["H", "2i", 0.1515, 0.7259, 0.7731], ["H", "2i", 0.1533, 0.8939, 0.0315], ["H", "2i", 0.1424, 0.5595, 0.1758], ["H", "2i", 0.214, 0.0193, 0.6982], ["H", "2i", 0.2742, 0.5224, 0.042], ["H", "2i", 0.3052, 0.4965, 0.4674], ["H", "2i", 0.3562, 0.1587, 0.3212], ["H", "2i", 0.4169, 0.0129, 0.9077], ["H", "2i", 0.4361, 0.1086, 0.5486], ["H", "2i", 0.4944, 0.3178, 0.4386], ["Cl", "2i", 0.3863, 0.4622, 0.7409], ["Cl", "2i", 0.422, 0.275, 0.0702]], "relaxed_in": "r²SCAN+rVV10", "starting_structure": "a measured one from the Crystallography Open Database"}, "values": {"r²SCAN_gap_without_the_coupling_eV": 3.72, "r²SCAN_gap_with_the_coupling_eV": 3.72, "valence_top_at": "near k = (0.19, −0.09, 0.1)", "conduction_bottom_at": "zone-boundary point k = (0.5, 0, −0.5)", "valence_spin_splitting_meV": 0, "valence_spin_splitting_coefficient_α_eV_Å": 0, "conduction_spin_splitting_meV": 0, "conduction_spin_splitting_coefficient_α_eV_Å": 0}, "ground_state": {"method": "r²SCAN+rVV10", "program": "dft", "energy_above_hull_meV_per_atom": 257, "magnetic_order": "none"}, "notes_on_the_results": {"notes": ["Without the coupling, neither edge is a threefold level that lies clear of the other bands, so no split-off energy is given."]}, "run_times": {"this_property": ["r²SCAN single point, 2 runs (62 atoms): 5 s (16 k-points) and 39 s (72 k-points) on 16 vCPUs.", "r²SCAN single point with band energies, 2 runs (62 atoms, 16 k-points): 8 s (bands at 31 k-points) and 25 s (bands at 80 k-points) on 16 vCPUs.", "r²SCAN+SOC single point with band energies (62 atoms, 16 k-points, with a search for the band edges over many further k-points): 21 s on 16 vCPUs (AMD EPYC).", "Together these used 26 vCPU-minutes."]}}